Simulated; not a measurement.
{"material": "NbCr₂ on GaN(0001)", "family": "contacts to nitride semiconductors", "design": {"semiconductor": "GaN", "face": "(0001)", "contact": "NbCr2"}, "name": "NbCr₂ on GaN(0001)", "semiconductor": "GaN", "semiconductor_face": "(0001)", "contact": "NbCr2", "contact_structure": "relaxed from COD 1524739", "contact_space_group": "Fd-3m", "spin": "none, so any magnetic order is left out", "terminating_element": null, "segregated_element": null, "method": "Periodic cells of alternating semiconductor and contact, each with two interfaces and its own orientation of the contact, which takes the strain. The learned potential PET-MAD chose each cell's endings and arrangement. Our DFT code then relaxed all but the semiconductor's middle in r²SCAN (PAW, 480 eV). A barrier joins r²SCAN's Fermi level to the bulk's HSE06 band edges through the electrostatic potential in that middle, with spin–orbit coupling in the valence edge. It is the named face's, and the interface energy is the mean of that face's and the opposite one's. The interface energy is against the bulk semiconductor and the strained contact, whose strain energy is the learned potential's, at the chemical potentials given, which are in the middle of any range that is left free, and against the pure element for any added atoms. That with no reservoir has each cell at the potentials that favour it least, of those that the two crystals allow. A relaxation has settled once its forces are under 0.12 eV/Å and the next step promises under 0.03 eV, or once they are under 0.35 eV/Å and two steps have gained under 0.03 eV.", "check_against_measurements": {"summary": "This method failed its comparison with measurements on such contacts. Against published electron barriers of 13 contacts on GaN and AlN, it was 1.16 eV off (root mean square), though studies of n-type and p-type layers differ by more than that among themselves. Within one study, the difference between two contacts was 1.00 eV off, which is worse than the 0.42 eV of predicting none. AlGaN₂, BN, most compounds and interface energies are unchecked. That comparison came before the search was made to favour stoichiometric faces, and a rerun of most of its cases was still worse than predicting none. The calculated gaps of GaN and AlN are 3.15 and 5.61 eV, against a measured 3.43 (Liu et al., MRS Proceedings) and 6.02 (Physical Review B 82, 075208, 2010). So these values are this method's, and aren't known to be a real contact's.", "properties": {}}, "notes": ["with one cell, the barrier is that of the arrangement found, and another search could give a different one", "on this polar face the barrier is rough, as the potential's slope in the semiconductor's middle is followed in a straight line to the face", "every interface is clean and at 0 K; the search lets the outer 3 to 4 Å of each crystal mix, which for a reactive metal can take up most or all of the contact, as that may be only 11 Å thick", "the search is short and can miss the lowest arrangement, and the barriers have no image lowering or band bending", "the k-mesh is shifted to leave out the zone's centre, so states at a band's very edge aren't sampled; a negative barrier means that the Fermi level lies in the band, and its size is rough", "VASP supplied the band edges' small steps from the k-mesh to the true extrema, and the spin–orbit shift", "in choosing the cells, any more or less N than a stoichiometric face has was priced at whichever end of the semiconductor's range of chemical potentials favours it least", "the search could add or remove outer atoms, so the element that meets the contact needn't be the one that usually ends this face"], "caution": "Some of these results are doubtful; see the notes after them.", "electron_barrier_eV": 0.27, "hole_barrier_eV": 2.88, "hse06_band_gap_eV": 3.15, "interface_energy_J_per_m2": 1.47, "interface_energy_with_no_reservoir_J_per_m2": 1.91, "values_are": "means over the cells", "cells_without_a_result": 0, "barrier_standard_error_eV": 0.27, "barrier_standard_error_is": "from the 0.27 eV by which such a contact's cells usually scatter", "chemical_potentials_against_the_elements_eV": {"Ga": -0.65, "N": -0.65, "Nb": -0.04, "Cr": -0.02}, "cells": [{"contact_face": "(111)", "contact_strains_percent": [-0.4, -0.4], "area_angstrom2": 61.6, "formula": "Cr39Ga55N60Nb24", "electron_barrier_eV": 0.27, "hole_barrier_eV": 2.88, "interface_energy_J_per_m2": 1.47, "rough_electron_barrier_at_the_opposite_face_eV": 1.79, "k_mesh": [4, 4, 1], "largest_force_eV_per_angstrom": 0.123, "relaxation_settled": true, "thickest_mixed_layer_angstrom": 0.7, "contact_atoms": 63, "contact_atoms_over_3.6_angstrom_from_the_semiconductors": 34, "structure_from_the_learned_potential": {"lattice_angstrom": [[-1.594, 8.284, 0.0], [-6.377, -5.523, 0.0], [-1.824, -5.908, 35.798]], "species": ["Cr", "Cr", "Cr", "Cr", "Cr", "Cr", "Cr", "Cr", "Cr", "Nb", "Nb", "Nb", "Cr", "Cr", "Ga", "Cr", "Nb", "Nb", "N", "N", "N", "N", "N", "N", "Ga", "Ga", "Ga", "Ga", "Ga", "N", "N", "N", "N", "N", "N", "N", "Ga", "Ga", "Ga", "Ga", "Ga", "Ga", "Ga", "N", "N", "N", "N", "N", "N", "N", "Ga", "Ga", "Ga", "Ga", "Ga", "Ga", "Ga", "N", "N", "N", "N", "N", "N", "N", "Ga", "Ga", "Ga", "Ga", "Ga", "Ga", "Ga", "N", "N", "N", "N", "N", "N", "N", "Ga", "Ga", "Ga", "Ga", "Ga", "Ga", "Ga", "N", "N", "N", "N", "N", "N", "N", "Ga", "Ga", "Ga", "Ga", "Ga", "Ga", "Ga", "N", "N", "N", "N", "N", "N", "N", "Ga", "Ga", "Ga", "Ga", "Ga", "Ga", "Ga", "Ga", "Ga", "N", "N", "N", "N", "N", "N", "Ga", "Ga", "Ga", "Ga", "Ga", "N", "Nb", "N", "N", "N", "N", "N", "Nb", "Nb", "Nb", "Cr", "Cr", "Cr", "Nb", "Nb", "Nb", "Cr", "Cr", "Cr", "Cr", "Cr", "Cr", "Cr", "Cr", "Cr", "Nb", "Nb", "Nb", "Cr", "Cr", "Cr", "Nb", "Nb", "Nb", "Cr", "Cr", "Cr", "Cr", "Cr", "Cr", "Cr", "Cr", "Cr", "Nb", "Nb", "Nb", "Cr", "Cr", "Cr", "Nb", "Nb", "Nb"], "cartesian_positions_angstrom": [[-4.938, 5.601, -14.398], [-1.756, 1.868, -14.41], [-7.294, -1.318, -14.402], [-5.742, 3.251, -14.35], [-2.514, -0.445, -14.317], [-3.377, 3.747, -14.341], [-4.897, -0.864, -14.342], [-8.102, 2.767, -14.304], [-6.487, 0.957, -14.28], [-5.712, -3.222, -12.99], [-2.578, 5.996, -12.743], [-4.06, 1.432, -12.732], [-4.572, 4.212, -12.32], [-1.432, 0.564, -12.313], [-1.931, 3.302, -12.333], [-6.451, -0.24, -12.332], [-3.823, -1.373, -11.851], [-6.603, 2.288, -11.722], [-3.018, 0.301, -11.042], [-4.767, -3.256, -11.101], [-4.661, 2.738, -10.948], [-3.759, 5.722, -10.964], [-0.324, -0.017, -10.774], [-1.545, 2.823, -10.498], [-1.062, 4.748, -10.048], [-6.381, -3.738, -10.0], [-4.882, 4.502, -9.893], [-3.197, 1.9, -9.946], [-1.729, -0.953, -9.935], [-1.557, 4.637, -8.168], [-4.784, 4.582, -8.053], [-6.354, -3.695, -8.102], [-1.63, -0.923, -8.071], [-3.199, 1.844, -8.063], [-4.789, -0.933, -8.101], [-6.381, 1.848, -8.097], [-6.308, 0.05, -7.494], [-1.581, 2.784, -7.484], [-7.917, 2.727, -7.469], [-4.798, -2.692, -7.444], [-3.267, -0.025, -7.446], [-4.851, 2.708, -7.428], [-3.15, 5.507, -7.462], [-4.78, -2.771, -5.496], [-6.378, -0.0, -5.503], [-3.186, 0.005, -5.495], [-4.775, 2.762, -5.485], [-0.013, 0.002, -5.509], [-1.588, 2.771, -5.534], [-3.182, 5.518, -5.524], [-6.377, -3.686, -4.872], [-1.579, 4.607, -4.872], [-4.789, -0.917, -4.873], [-6.383, 1.836, -4.875], [-1.596, -0.917, -4.872], [-3.18, 1.845, -4.87], [-4.78, 4.6, -4.867], [-6.377, -3.682, -2.917], [-1.594, 4.602, -2.917], [-4.783, -0.92, -2.917], [-6.377, 1.841, -2.917], [-1.594, -0.92, -2.917], [-3.188, 1.841, -2.917], [-4.783, 4.602, -2.917], [-4.783, -2.761, -2.277], [-6.377, 0.0, -2.277], [-3.188, 0.0, -2.277], [-4.783, 2.761, -2.277], [0.0, 0.0, -2.277], [-1.594, 2.761, -2.277], [-3.188, 5.522, -2.277], [-4.783, -2.761, -0.32], [-6.377, 0.0, -0.32], [-3.188, 0.0, -0.32], [-4.783, 2.761, -0.32], [0.0, 0.0, -0.32], [-1.594, 2.761, -0.32], [-3.188, 5.522, -0.32], [-6.377, -3.682, 0.32], [-1.594, 4.602, 0.32], [-4.783, -0.92, 0.32], [-6.377, 1.841, 0.32], [-1.594, -0.92, 0.32], [-3.188, 1.841, 0.32], [-4.783, 4.602, 0.32], [-6.377, -3.682, 2.277], [-1.594, 4.602, 2.277], [-4.783, -0.92, 2.277], [-6.377, 1.841, 2.277], [-1.594, -0.92, 2.277], [-3.188, 1.841, 2.277], [-4.783, 4.602, 2.277], [-4.783, -2.761, 2.917], [-6.377, 0.0, 2.917], [-3.188, 0.0, 2.917], [-4.783, 2.761, 2.917], [0.0, 0.0, 2.917], [-1.594, 2.761, 2.917], [-3.188, 5.522, 2.917], [-4.811, -2.755, 4.879], [-6.391, -0.02, 4.903], [-3.197, -0.015, 4.86], [-4.766, 2.759, 4.954], [-0.008, 0.011, 4.896], [-1.57, 2.77, 4.877], [-3.184, 5.526, 4.88], [-6.383, -3.673, 5.558], [-1.619, 4.588, 5.539], [-4.775, -0.922, 5.523], [-6.404, 1.819, 5.458], [-1.611, -0.917, 5.492], [-3.11, 1.8, 5.468], [-4.803, 4.662, 5.449], [-4.641, 2.805, 7.575], [-3.186, 0.003, 8.316], [-4.762, -0.956, 7.471], [-1.646, -0.903, 7.428], [-6.368, 1.818, 7.479], [-3.07, 1.811, 7.438], [-4.821, 4.666, 7.443], [-6.407, -3.694, 7.547], [-8.058, 2.725, 8.062], [-6.381, -0.127, 8.06], [-4.82, -2.756, 8.208], [-3.26, 5.603, 8.124], [-1.596, 2.758, 8.367], [-1.663, 4.603, 7.542], [-5.793, 2.01, 9.734], [-6.128, 0.008, 10.042], [-7.936, 2.236, 10.013], [-5.085, -2.682, 10.126], [-3.7, 5.834, 10.048], [-3.739, 2.326, 10.471], [-2.807, 4.315, 10.873], [-5.971, -4.326, 11.026], [-4.186, 0.246, 10.953], [-6.443, -1.569, 11.124], [-1.622, -0.896, 11.053], [-4.906, 2.972, 11.798], [-3.707, -2.64, 11.693], [-7.079, 1.02, 11.809], [-2.169, 1.886, 11.951], [-2.984, 6.1, 13.313], [-7.751, -1.278, 13.329], [-5.381, -0.849, 13.327], [-2.968, -0.39, 13.361], [-7.051, -5.426, 13.394], [-6.212, -3.058, 13.427], [-3.774, 3.823, 13.522], [-4.633, 1.423, 13.525], [-6.313, 3.379, 13.541], [-2.216, 1.94, 14.936], [-3.791, -2.639, 14.86], [-7.016, 1.003, 14.877], [-5.927, -4.508, 15.461], [-2.74, 4.7, 15.412], [-4.351, 0.097, 15.444], [-4.879, 2.864, 15.962], [-6.462, -1.739, 15.898], [-1.691, -0.822, 15.898], [-4.865, -3.564, 17.443], [-8.079, 0.088, 17.395], [-3.27, 1.024, 17.455], [-7.254, -4.043, 17.436], [-4.082, 5.17, 17.417], [-5.683, 0.558, 17.432], [-7.272, 2.392, 17.442], [-2.478, 3.308, 17.436], [-4.077, -1.265, 17.421], [-4.881, 2.857, 18.943], [-6.469, -1.739, 18.92], [-1.684, -0.81, 18.921], [-2.22, 1.93, 19.463], [-3.821, -2.648, 19.433], [-7.006, 1.026, 19.412], [-5.941, -4.496, 19.99], [-2.752, 4.696, 19.895], [-4.351, 0.113, 19.981]]}, "structure_relaxed_in_r2scan": {"lattice_angstrom": [[-1.594, 8.284, 0.0], [-6.377, -5.523, 0.0], [-1.795, -5.893, 35.761]], "species": ["Cr", "Cr", "Cr", "Cr", "Cr", "Cr", "Cr", "Cr", "Cr", "Nb", "Nb", "Nb", "Cr", "Cr", "Ga", "Cr", "Nb", "Nb", "N", "N", "N", "N", "N", "N", "Ga", "Ga", "Ga", "Ga", "Ga", "N", "N", "N", "N", "N", "N", "N", "Ga", "Ga", "Ga", "Ga", "Ga", "Ga", "Ga", "N", "N", "N", "N", "N", "N", "N", "Ga", "Ga", "Ga", "Ga", "Ga", "Ga", "Ga", "N", "N", "N", "N", "N", "N", "N", "Ga", "Ga", "Ga", "Ga", "Ga", "Ga", "Ga", "N", "N", "N", "N", "N", "N", "N", "Ga", "Ga", "Ga", "Ga", "Ga", "Ga", "Ga", "N", "N", "N", "N", "N", "N", "N", "Ga", "Ga", "Ga", "Ga", "Ga", "Ga", "Ga", "N", "N", "N", "N", "N", "N", "N", "Ga", "Ga", "Ga", "Ga", "Ga", "Ga", "Ga", "Ga", "Ga", "N", "N", "N", "N", "N", "N", "Ga", "Ga", "Ga", "Ga", "Ga", "N", "Nb", "N", "N", "N", "N", "N", "Nb", "Nb", "Nb", "Cr", "Cr", "Cr", "Nb", "Nb", "Nb", "Cr", "Cr", "Cr", "Cr", "Cr", "Cr", "Cr", "Cr", "Cr", "Nb", "Nb", "Nb", "Cr", "Cr", "Cr", "Nb", "Nb", "Nb", "Cr", "Cr", "Cr", "Cr", "Cr", "Cr", "Cr", "Cr", "Cr", "Nb", "Nb", "Nb", "Cr", "Cr", "Cr", "Nb", "Nb", "Nb"], "cartesian_positions_angstrom": [[-4.954, 5.549, -14.381], [-1.75, 1.834, -14.395], [-7.305, -1.386, -14.402], [-5.76, 3.212, -14.339], [-2.543, -0.493, -14.325], [-3.402, 3.689, -14.316], [-4.907, -0.919, -14.335], [-8.12, 2.703, -14.288], [-6.502, 0.893, -14.25], [-5.68, -3.279, -12.997], [-2.602, 5.927, -12.79], [-4.066, 1.418, -12.78], [-4.585, 4.183, -12.32], [-1.402, 0.496, -12.353], [-1.893, 3.268, -12.313], [-6.456, -0.253, -12.372], [-3.817, -1.37, -11.845], [-6.566, 2.177, -11.607], [-2.986, 0.323, -11.106], [-4.79, -3.192, -11.084], [-4.674, 2.741, -10.912], [-3.767, 5.715, -10.947], [-0.304, 0.004, -10.772], [-1.572, 2.831, -10.47], [-1.099, 4.751, -10.068], [-6.392, -3.713, -10.011], [-4.903, 4.51, -9.893], [-3.201, 1.889, -9.946], [-1.69, -0.976, -9.948], [-1.564, 4.649, -8.158], [-4.787, 4.584, -8.049], [-6.357, -3.69, -8.103], [-1.626, -0.922, -8.078], [-3.202, 1.836, -8.058], [-4.787, -0.933, -8.091], [-6.383, 1.853, -8.101], [-6.31, 0.051, -7.503], [-1.583, 2.79, -7.494], [-7.923, 2.733, -7.478], [-4.8, -2.696, -7.444], [-3.263, -0.03, -7.448], [-4.848, 2.71, -7.434], [-3.156, 5.512, -7.46], [-4.782, -2.771, -5.488], [-6.378, 0.002, -5.5], [-3.185, 0.003, -5.49], [-4.777, 2.761, -5.483], [-0.012, 0.003, -5.508], [-1.59, 2.772, -5.534], [-3.185, 5.519, -5.517], [-6.38, -3.685, -4.878], [-1.581, 4.608, -4.878], [-4.79, -0.917, -4.878], [-6.384, 1.837, -4.88], [-1.596, -0.917, -4.875], [-3.181, 1.844, -4.877], [-4.782, 4.599, -4.871], [-6.377, -3.682, -2.917], [-1.594, 4.602, -2.917], [-4.783, -0.92, -2.917], [-6.377, 1.841, -2.917], [-1.594, -0.92, -2.917], [-3.188, 1.841, -2.917], [-4.783, 4.602, -2.917], [-4.783, -2.761, -2.277], [-6.377, 0.0, -2.277], [-3.188, 0.0, -2.277], [-4.783, 2.761, -2.277], [0.0, 0.0, -2.277], [-1.594, 2.761, -2.277], [-3.188, 5.522, -2.277], [-4.783, -2.761, -0.32], [-6.377, 0.0, -0.32], [-3.188, 0.0, -0.32], [-4.783, 2.761, -0.32], [0.0, 0.0, -0.32], [-1.594, 2.761, -0.32], [-3.188, 5.522, -0.32], [-6.377, -3.682, 0.32], [-1.594, 4.602, 0.32], [-4.783, -0.92, 0.32], [-6.377, 1.841, 0.32], [-1.594, -0.92, 0.32], [-3.188, 1.841, 0.32], [-4.783, 4.602, 0.32], [-6.377, -3.682, 2.277], [-1.594, 4.602, 2.277], [-4.783, -0.92, 2.277], [-6.377, 1.841, 2.277], [-1.594, -0.92, 2.277], [-3.188, 1.841, 2.277], [-4.783, 4.602, 2.277], [-4.783, -2.761, 2.917], [-6.377, 0.0, 2.917], [-3.188, 0.0, 2.917], [-4.783, 2.761, 2.917], [0.0, 0.0, 2.917], [-1.594, 2.761, 2.917], [-3.188, 5.522, 2.917], [-4.816, -2.753, 4.87], [-6.39, 0.002, 4.89], [-3.202, -0.006, 4.856], [-4.774, 2.77, 4.907], [-0.01, 0.018, 4.898], [-1.578, 2.78, 4.868], [-3.198, 5.536, 4.868], [-6.395, -3.663, 5.57], [-1.623, 4.607, 5.526], [-4.784, -0.921, 5.523], [-6.392, 1.84, 5.485], [-1.618, -0.908, 5.509], [-3.133, 1.819, 5.477], [-4.809, 4.654, 5.461], [-4.611, 2.848, 7.726], [-3.223, 0.032, 8.312], [-4.792, -0.952, 7.462], [-1.664, -0.888, 7.446], [-6.375, 1.834, 7.486], [-3.082, 1.825, 7.41], [-4.833, 4.689, 7.432], [-6.42, -3.676, 7.558], [-8.073, 2.743, 8.079], [-6.404, -0.119, 8.044], [-4.834, -2.748, 8.214], [-3.274, 5.614, 8.131], [-1.623, 2.809, 8.366], [-1.679, 4.641, 7.495], [-5.826, 1.953, 9.749], [-6.172, -0.048, 10.055], [-7.939, 2.238, 10.032], [-5.07, -2.69, 10.163], [-3.631, 5.77, 10.08], [-3.733, 2.23, 10.459], [-2.746, 4.165, 10.75], [-5.951, -4.358, 11.093], [-4.16, 0.179, 10.954], [-6.442, -1.626, 11.134], [-1.596, -0.935, 11.114], [-4.89, 2.906, 11.774], [-3.643, -2.681, 11.646], [-7.073, 0.977, 11.848], [-2.169, 1.816, 12.018], [-2.956, 6.059, 13.315], [-7.686, -1.339, 13.304], [-5.342, -0.88, 13.348], [-2.933, -0.418, 13.372], [-7.006, -5.479, 13.415], [-6.154, -3.082, 13.42], [-3.712, 3.799, 13.445], [-4.623, 1.381, 13.518], [-6.243, 3.349, 13.56], [-2.192, 1.91, 14.963], [-3.735, -2.674, 14.83], [-6.98, 0.969, 14.88], [-5.883, -4.551, 15.437], [-2.693, 4.655, 15.385], [-4.309, 0.072, 15.419], [-4.844, 2.839, 15.943], [-6.413, -1.785, 15.861], [-1.652, -0.853, 15.888], [-4.838, -3.6, 17.425], [-8.043, 0.049, 17.381], [-3.248, 0.982, 17.456], [-7.225, -4.077, 17.425], [-4.033, 5.13, 17.389], [-5.652, 0.518, 17.414], [-7.242, 2.362, 17.433], [-2.447, 3.272, 17.417], [-4.04, -1.307, 17.404], [-4.863, 2.813, 18.937], [-6.438, -1.777, 18.89], [-1.655, -0.846, 18.926], [-2.216, 1.902, 19.455], [-3.795, -2.699, 19.418], [-6.974, 0.992, 19.39], [-5.932, -4.524, 19.976], [-2.732, 4.654, 19.863], [-4.329, 0.061, 19.961]]}}], "notes_on_the_results": {"notes": ["in cell 1 one or more of the contact's atoms have at least four N neighbours, as in their nitride, which the mixed layer's thickness can miss; the barrier is that of this reacted interface", "in cell 1 the two interfaces together hold much more N than the semiconductor's formula gives, as the search could add and remove atoms; a real contact with less N to draw on could have another barrier", "at electron barriers under 0.29 eV the Fermi level is inside r²SCAN's own conduction band, whose electrons may hold the barrier up", "the search could add or remove atoms at the chemical potentials given, as if from a reservoir, and the interface energy includes what that gained; had the two crystals been their only source, with pure elements left over, the same cells would give 1.91 J/m², or less if those elements reacted in turn"]}, "run_times": ["structure search with the learned potential PET-MAD (178 atoms): 1,159 s on 16 vCPUs (AMD EPYC).", "r²SCAN relaxation in our DFT code (178 atoms): 306 s on 16 vCPUs (AMD EPYC).", "r²SCAN single point in our DFT code (178 atoms): 1,140 s on 16 vCPUs (AMD EPYC)."]}